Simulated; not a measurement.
{"formula": "CrTa6C3S6", "space_group": "C2/m", "property": "altermagnetism and spin splitting", "method": {"name": "r²SCAN", "program": "dft", "known_error": "Its classing of a given order agreed with a second analysis for all 137 antiferromagnets in our tests, so it is as sure as the calculated order and structure."}, "notes": ["The values leave out spin–orbit coupling.", "The remaining notes are on the crystal's structure and ground state.", "r²SCAN can give a metal moments that are too large, or that the real one lacks, and can choose the wrong order."], "values": {"is_altermagnet": false, "largest_spin_moment_within_a_sphere_μB": 3.05}, "structure": {"cell": {"a": 5.739, "b": 9.948, "c": 8.792, "beta": 102.55}, "sites": [["Cr", "2a", 0, 0, 0], ["Ta", "4i", 0.123, 0, 0.3719], ["Ta", "8j", 0.1228, 0.3338, 0.3669], ["C", "2d", 0, 0.5, 0.5], ["C", "4h", 0, 0.17, 0.5], ["S", "4i", 0.275, 0, 0.8251], ["S", "8j", 0.2258, 0.1667, 0.1771]], "relaxed_in": "r²SCAN", "starting_structure": "a calculated one from the Materials Project"}, "ground_state": {"method": "r²SCAN", "program": "dft", "energy_above_hull_meV_per_atom": 7, "magnetic_order": "antiferromagnetic"}, "notes_on_the_results": {"notes": ["In the calculated order, spins are opposed in 2/3 of the Cr–Cr pairs at 5.74 Å. The real crystal's pattern can be another.", "It isn't an altermagnet, since a translation takes one spin's atoms to the other's, which makes the two spins' bands the same at every k-point. None of the orders that were searched is one."]}}